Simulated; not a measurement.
{"formula": "Sc2AuGa2", "space_group": "P4/mbm", "property": "relaxed structure and formation energy", "method": {"name": "r²SCAN", "program": "our DFT code", "known_error": "On alloys and other crystals with few anions or none in our tests, it missed measured formation enthalpies by 0.05 eV per atom and volumes by 1.5% on average. Its competing phases and elements may have used one too. Put on one zero, their energies agreed within 0.13 meV per atom in nine of ten, but about one magnetic run in fifty ended in another state."}, "notes": ["A learned potential took the relaxation's first steps, and DFT finished it. No distortion of lower symmetry was looked for, except any that an order of spins or orbitals brings, so the crystal may be unstable against one.", "The values with spin–orbit coupling rest on a further run, with no atom moved. All the others leave it out. In our tests on six compounds, our DFT code and VASP differed by 0.01 eV per atom on average in the coupling's effect on the formation energy.", "The hull is built from a list of measured and predicted phases of these elements, in the same method. Most of those were relaxed by a learned potential and then loosely by DFT, which in a few left the potential's cell as it was.", "In our tests the cohesive energies of 22 transition metals missed by 0.4 eV per atom on average, and a compound carries its elements' errors in proportion.", "The states at the Fermi level are averaged over about 0.1 eV.", "The formation energy is relative to hcp Sc (ferromagnetic in r²SCAN, unlike the real metal; the moments lower that metal by about 40 meV per Sc atom), fcc Au and α-Ga.", "Our list of phases has no other structure of this formula, so none was compared."], "structure": {"cell": {"a": 6.65, "c": 4.182}, "sites": [["Sc", "4g", 0.169, 0.669, 0], ["Au", "2b", 0, 0, 0.5], ["Ga", "4h", 0.3672, 0.8672, 0.5]], "relaxed_in": "r²SCAN", "before_relaxation": {"source": "a calculated one from the Open Quantum Materials Database", "space_group": "P4/mbm", "cell": {"a": 6.718, "c": 4.163}, "sites": [["Sc", "4g", 0.1685, 0.6685, 0], ["Au", "2b", 0, 0, 0.5], ["Ga", "4h", 0.3671, 0.8671, 0.5]]}}, "values": {"formation_energy_eV_per_atom": -0.755, "energy_above_hull_meV_per_atom": 2, "cohesive_energy_eV_per_atom": 4.19, "band_gap_eV": 0.0, "states_at_fermi_level_per_eV_per_atom": 0.5, "unenhanced_sommerfeld_coefficient_mJ_per_K2_per_mol_of_atoms": 1.19, "density_g_per_cm3": 7.66, "volume_Å3_per_atom": 18.5, "magnetic_order": "none", "formation_energy_with_spin_orbit_eV_per_atom": -0.771, "band_gap_with_spin_orbit_eV": 0.0, "states_at_fermi_level_with_spin_orbit_per_eV_per_atom": 0.5, "dimensions_of_bonding": 3, "is_polar": false, "nearest_neighbours_Å": {"Ga–Ga": 2.5, "Au–Ga": 2.6, "Sc–Ga": 2.8}, "neighbours": {"Sc": "6 Ga (2 at 2.80 and 4 at 2.91 Å), 5 Sc (1 at 3.18 and 4 at 3.50 Å) and 4 Au at 3.24 Å", "Au": "4 Ga at 2.60 Å and 8 Sc at 3.24 Å [cuboctahedron]", "Ga": "1 Ga at 2.50 Å, 2 Au at 2.60 Å and 6 Sc (2 at 2.80 and 4 at 2.91 Å)"}, "lowest_mixture_of_other_formulas": [{"formula": "ScAuGa", "space_group": "Imm2", "share_of_atoms": 0.6, "formation_energy_eV_per_atom": -0.805, "structure_is_by_analogy": true}, {"formula": "ScGa", "space_group": "Cmcm", "share_of_atoms": 0.4, "formation_energy_eV_per_atom": -0.683, "structure_is_from": "the Materials Project"}], "energy_above_that_mixture_meV_per_atom": 2}, "notes_on_the_results": {"notes": ["The relaxed crystal is itself among the listed phases, one from OQMD.", "No lower state came from starting with parallel or opposed spins."]}, "run_times": {"relaxation_and_ground_state": ["The learned potential PET-MAD, first guess at the structure, which DFT may not use (10 atoms): 14 s on 4 vCPUs (AMD EPYC).", "Our DFT code, r²SCAN single point, 9 runs (10 atoms): from 10 s (192 k-points, light settings) to 36 s (180 k-points, spin-polarised, light settings) on 4 vCPUs (AMD EPYC), summing to 2.7 min.", "Our DFT code, r²SCAN single point, 3 runs (20 atoms, 96 k-points, spin-polarised, light settings): 12 to 15 s each on 16 vCPUs (AMD EPYC), summing to 40 s.", "Our DFT code, r²SCAN relaxation (10 atoms, 192 k-points, 5 steps): 19 s on 4 vCPUs (AMD EPYC).", "Our DFT code, r²SCAN single point with band energies (10 atoms, 250 k-points, bands at 138 k-points): 10 s on 16 vCPUs (AMD EPYC).", "Our DFT code, r²SCAN single point with density of states (10 atoms, 108 k-points, 864-point k-mesh for the density of states): 16 s on 4 vCPUs (AMD EPYC).", "Our DFT code, r²SCAN+SOC single point with density of states (10 atoms, 108 k-points, 864-point k-mesh for the density of states): 21 s on 16 vCPUs (AMD EPYC).", "Together these used 33 vCPU-minutes."]}}